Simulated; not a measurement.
{"formula": "Tb2Fe17C3", "space_group": "R-3m", "property": "orbital make-up of the electronic states", "method": {"name": "r²SCAN, with Löwdin's projections of the states", "program": "our DFT code", "known_error": "In our tests on 61 crystals, our DFT code and VASP agreed within 0.05 eV on a centre and 1 point on a share nine times in ten, but another choice of orbitals often changes a share by 10 to 60% of itself, and typically moves a centre by 0.1 eV, or by 0.3 for an early metal's d and 0.7 for a metal's p."}, "notes": ["Our DFT code projects the states on free atoms' orbitals, made orthogonal by Löwdin's method, and our own script averages over energy, so counts and shares are approximate.", "A shell's centre is the mean energy of the middle 80% of its filled states, over all its element's atoms, and its marks are the means around their 10% and 90% points. Its count includes its share of the bonds, so a formally empty shell has one too.", "Energies are from the Fermi level, and states are counted down to −12 eV, or −17 for Tb 5d and C 2p. A shell may have gaps between its marks, so its centre is a mean and needn't be a level. Weight in a distant band can pull a mark far out, and the centre too.", "Densities of states are of both spins, and are converged to about 5%, except beside narrow peaks and in dips. Those at the Fermi level are averaged over about 0.1 eV, so beside a steep edge they take in its tail.", "The rest of the states lies in shells that aren't named, such as most elements' outer s, or in no orbital, as between the atoms. Most metals' empty p shells aren't projected on, so their neighbours' counts and shares take in part of that weight.", "The d shell of Tb is wide enough to take in part of the neighbours' states, so its weight in the filled states and at the Fermi level can be too high.", "The remaining notes are on the crystal's structure and ground state.", "Tb is calculated as trivalent, with its 4f electrons held in the core, so their moment and levels are left out. Its PAW file is pslibrary's, regenerated with an added f projector that was set by agreement with VASP.", "r²SCAN puts the magnetic metals Cr, Fe and Co too low in energy beside many of their compounds, so one that has been made can seem unstable, most of all where that element is among its competing phases.", "r²SCAN can give a metal moments that are too large, or that the real one lacks, and can choose the wrong order."], "structure": {"cell": {"a": 8.714, "c": 12.533}, "sites": [["Tb", "6c", 0, 0, 0.3418], ["Fe", "6c", 0, 0, 0.0961], ["Fe", "9d", 0.5, 0, 0.5], ["Fe", "18f", 0.2835, 0, 0], ["Fe", "18h", 0.1626, 0.8374, 0.1795], ["C", "9e", 0.5, 0, 0]], "relaxed_in": "r²SCAN", "starting_structure": "a calculated one from the Materials Project"}, "values": {"filled_shells": {"Tb 5d": {"electrons_per_atom": 2.4, "centre_eV": -2.81, "lower_mark_eV": null, "upper_mark_eV": -0.5}, "Fe 3d": {"electrons_per_atom": 6.7, "centre_eV": -2.63, "lower_mark_eV": -4.7, "upper_mark_eV": -0.9}, "C 2p": {"electrons_per_atom": 3.4, "centre_eV": -4.5, "lower_mark_eV": -6.2, "upper_mark_eV": -1.4}}, "states_at_the_fermi_level_per_eV_per_atom": 0.51, "mean_states_per_eV_per_atom_in_ranges_from_the_fermi_level": {"−1.5 to 0 eV": 1.01, "−0.3 to 0 eV": 0.53, "0 to 0.3 eV": 0.48, "0 to 1.5 eV": 0.66}, "shares_at_the_fermi_level_percent": {"Fe 3d": 61, "C 2p": 16, "Tb 5d": 9, "the rest": 14}, "states_at_the_fermi_level_per_eV_per_atom_of_its_element": {"Tb 5d": 0.49, "Fe 3d": 0.4, "C 2p": 0.59}}, "ground_state": {"method": "r²SCAN", "program": "our DFT code", "energy_above_hull_meV_per_atom": 47, "magnetic_order_without_4f_moments": "ferromagnetic"}, "notes_on_the_results": {"notes": ["Part of Tb 5d lies far down, among the s bands, which pull its lower mark down to −8.0 eV, so that isn't given as a value.", "Within 1.5 eV of the Fermi level the density of states, per eV and atom and averaged over about 0.1 eV, is highest (1.60) at −1.40 eV. Within 1.5 eV of the Fermi level it is lowest (0.47) at +0.25 eV."]}, "run_times": {"this_property": ["Our DFT code, r²SCAN single point with density of states (22 atoms, 6×6×6 k-mesh, 10×10×10 k-mesh for the density of states, spin-polarised): 1.8 min on 16 vCPUs (AMD EPYC)."]}}